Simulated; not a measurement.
{"formula": "C6H13Cl2NO", "space_group": "P-1", "property": "spin–orbit splittings at the band edges", "method": {"name": "r²SCAN with spin–orbit coupling", "program": "dft", "known_error": "In our tests on 11 semiconductors with no atom heavier than tellurium, r²SCAN's split-off energies were typically 5% under the measured ones (in Carrier and Wei, arXiv:cond-mat/0403409), while its gaps are usually too narrow, and its spin splittings have had only one test against measurement (Sakano et al., arXiv:1205.3005)."}, "notes": ["The bands, and so the gap, were made self-consistent with spin–orbit coupling, with no atom moved.", "The crystal has an inversion, which with time reversal keeps every level twofold, so no band's spins are split.", "Coordinates of k are in the reciprocal axes of the conventional cell.", "The remaining notes are on the crystal's structure and ground state.", "In a crystal of molecules, the gap in r²SCAN+rVV10 was typically 35 to 45% narrower than by G₀W₀ in our tests."], "values": {"r²SCAN_gap_without_the_coupling_eV": 5.31, "r²SCAN_gap_with_the_coupling_eV": 5.3, "valence_top_at": "zone-boundary point k = (0.5, 0, 0.5)", "conduction_bottom_at": "zone-boundary point k = (0, 0.5, 0.5)", "valence_spin_splitting_meV": 0, "valence_spin_splitting_coefficient_α_eV_Å": 0, "conduction_spin_splitting_meV": 0, "conduction_spin_splitting_coefficient_α_eV_Å": 0}, "structure": {"cell": {"a": 6.906, "b": 7.979, "c": 8.539, "alpha": 64.02, "beta": 84.91, "gamma": 85.1}, "sites": [["C", "2i", 0.1748, 0.2686, 0.4638], ["C", "2i", 0.1951, 0.4401, 0.1463], ["C", "2i", 0.2007, 0.0911, 0.2866], ["C", "2i", 0.2454, 0.4397, 0.4705], ["C", "2i", 0.2615, 0.6046, 0.1669], ["C", "2i", 0.3193, 0.0537, 0.1471], ["H", "2i", 0.0163, 0.2725, 0.4642], ["H", "2i", 0.0366, 0.4432, 0.1465], ["H", "2i", 0.0443, 0.1029, 0.2703], ["H", "2i", 0.186, 0.4496, 0.5887], ["H", "2i", 0.2328, 0.9751, 0.4128], ["H", "2i", 0.2085, 0.7327, 0.0602], ["H", "2i", 0.2273, 0.1406, 0.5716], ["H", "2i", 0.2607, 0.439, 0.026], ["H", "2i", 0.3241, 0.9047, 0.1842], ["H", "2i", 0.4088, 0.2567, 0.2981], ["H", "2i", 0.405, 0.4285, 0.4705], ["H", "2i", 0.4215, 0.6006, 0.162], ["H", "2i", 0.4674, 0.0992, 0.1296], ["O", "2i", 0.1843, 0.6068, 0.3263], ["N", "2i", 0.2548, 0.2628, 0.2973], ["Cl", "2i", 0.2168, 0.1645, 0.935], ["Cl", "2i", 0.3048, 0.7478, 0.7115]], "relaxed_in": "r²SCAN+rVV10", "starting_structure": "a measured one from the Crystallography Open Database"}, "ground_state": {"method": "r²SCAN+rVV10", "program": "dft", "energy_above_hull_meV_per_atom": 175, "magnetic_order": "none"}, "notes_on_the_results": {"notes": ["Without the coupling, neither edge is a threefold level that lies clear of the other bands, so no split-off energy is given."]}, "run_times": {"this_property": ["r²SCAN single point, 2 runs (46 atoms): 8 s (24 k-points) and 21 s (120 k-points) on 16 vCPUs (AMD EPYC).", "r²SCAN single point with band energies, 3 runs (46 atoms, 24 k-points): from 10 s (bands at 60 k-points) to 11 s (bands at 108 k-points) on 16 vCPUs (AMD EPYC), summing to 31 s.", "r²SCAN+SOC single point with band energies (46 atoms, 24 k-points, with a search for the band edges over many further k-points): 22 s on 16 vCPUs (Intel Xeon).", "Together these used 22 vCPU-minutes."]}}